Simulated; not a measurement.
{"material": "amorphous SiO₂/largely crystalline HfO₂ with an oxide layer of 50% Ac and 50% Zr", "family": "dipole layers between amorphous silica and largely crystalline hafnia", "design": {"dopant": "Zr", "codopant": "Ac", "share": 50}, "added_cations_1e14_per_cm2": {"Ac": 3.63, "Zr": 3.63}, "method": "Learned potentials made this structure. NEP89 quenched the two films, and PET-MAD relaxed them, and then, with every mass set to 25 u, melted the middle of the stack at 5000 K, held it at 3200 K for 4.5 ps, cooled it to 1400 K in 9 ps and then to 100 K, and relaxed it. r²SCAN at 500 eV (PAW, Γ point, dipole correction) then relaxed it for up to 12 steps, towards 0.12 eV/Å. Atoms tagged 0 stayed where the potentials put them, and those tagged 2 moved as one body. The undoped stacks' and crystalline oxides' values were calculated beforehand in the DFT code, with the same PAW files. A threshold shift is the vacuum step of a blank, which is the same stack with a layer of HfO₂, less this stack's.", "check_against_measurements": "This method missed its check: for six elements, differences between mean shifts were 0.32 V off, where 0.25 was allowed and predicting no change gives 0.44. That supports a large change's direction, and not its size. The other quantities are unchecked. No measured shift was compared for Ac. No measured shift was compared for Zr.", "limits": "There is no silicon channel, gate metal or fixed charge, and the layer was put at the interface by hand. The potentials have no explicit long-range electrostatics. PET-MAD's energies favour large dipoles more than r²SCAN's do, so it probably exaggerates differences between layers. The slab's free faces can set its gap. The melt's height is fixed by an assumed volume for each oxide, which the added thickness mostly repeats.", "note": "This is one small glass. Its step scatters from glass to glass by 0.6 to 1.2 V, depending on the layer, so only the mean of many is a prediction. A state's shares are as the DFT code divides it among the atoms, and another division would give other shares.", "zero_of_the_shifts": "The blank only adds HfO₂ to HfO₂, which should shift nothing, yet its vacuum step lies 0.26 ± 0.05 V from that of the stack with no layer, for an unknown cause. So the zero of these shifts is unsure by about that much, and those from the blank were mostly more negative than the measured ones.", "threshold_shift_of_all_cells_V": {"mean": -0.488, "standard_error": 0.071, "cells": 126, "mean_from_the_stack_with_no_layer": -0.225}, "r2SCAN": {"vacuum_step_hafnia_less_silica_eV": -0.869, "slab_gap_eV": 4.202, "highest_filled_state_shares": {"Si": 0.0, "O": 0.95, "Hf": 0.04, "Zr": 0.0, "Ac": 0.01}, "lowest_empty_state_shares": {"Si": 0.0, "O": 0.46, "Hf": 0.45, "Zr": 0.01, "Ac": 0.08}, "threshold_shift_V": -0.372, "largest_force_left_eV_per_angstrom": 0.164, "dopants": {"Ac": {"effective_coordination_number": 5.34, "oxygen_bond_angstrom": 2.502, "share_of_its_oxygens_on_Si": 0.2, "share_of_its_oxygens_on_Hf": 0.8}, "Zr": {"effective_coordination_number": 4.93, "oxygen_bond_angstrom": 2.058, "share_of_its_oxygens_on_Si": 0.39, "share_of_its_oxygens_on_Hf": 0.56}}, "Si_O_Si_bridges": 44, "oxygens_on_one_Si": 8, "O_O_bonds": 0}, "structure_from_the_learned_potentials": {"cell_angstrom": [10.5, 10.5, 30.0], "elements": "Si Si O O O O Si Si O Si Si Si O O Si O O O O O Si Si Si O Si Si O O Si Si O Si O O O O O Si Si O O O O O O O O O O O Si O Si O O O Si O O O Si O O O O O O O O Si Si O O O O O Hf Hf Hf O O O Hf O O O O O Hf O Hf O Hf O O O O Hf O O Hf O Hf Hf Hf O O Hf Hf O Hf O O O O O Hf O O O O O Hf Hf Hf O Hf O Hf O O O O O O Hf O O O O O Hf O Hf O O O O O Zr Zr O O Ac O Ac Ac O O Ac O O O Zr O Zr", "tags": "1110111010001000001010101001111100010000111001100100101001011110011001011121111112121222212121211222122211121122221211122121211222111122222211211111111111111111111111", "positions_angstrom": [[1.6, 1.61, 11.486], [8.158, 1.006, 9.374], [1.846, 5.668, 9.765], [2.651, 1.291, 7.419], [1.574, 7.912, 12.928], [9.379, 9.094, 12.201], [2.917, 8.784, 12.909], [8.625, 1.405, 6.309], [8.984, 6.553, 12.284], [2.862, 2.906, 7.349], [1.826, 6.92, 8.702], [10.411, 3.842, 6.26], [2.76, 9.969, 13.989], [6.499, 3.457, 7.583], [7.624, 4.631, 7.627], [4.256, 3.054, 6.428], [7.015, 5.874, 6.803], [8.949, 10.359, 5.887], [6.916, 8.126, 12.795], [7.37, 8.236, 5.761], [9.41, 0.28, 11.941], [3.783, 0.12, 7.456], [2.459, 4.204, 10.128], [3.461, 9.398, 6.425], [8.24, 7.938, 11.855], [7.291, 8.768, 8.967], [8.755, 1.414, 7.952], [4.863, 3.408, 13.285], [9.156, 4.961, 12.769], [7.661, 3.889, 10.423], [8.197, 0.921, 12.723], [4.979, 4.485, 12.045], [2.096, 7.242, 5.556], [6.136, 8.044, 8.077], [7.091, 1.838, 5.823], [4.46, 1.354, 14.716], [9.135, 4.276, 7.172], [0.604, 6.722, 6.043], [6.324, 7.329, 6.614], [3.176, 3.6, 8.808], [2.85, 1.814, 12.511], [0.319, 1.032, 12.336], [7.548, 2.34, 10.018], [7.843, 4.937, 9.19], [9.776, 2.42, 5.678], [7.679, 8.012, 10.348], [1.661, 8.365, 9.478], [1.421, 3.504, 6.842], [3.222, 7.095, 7.879], [8.911, 4.086, 11.432], [3.409, 7.758, 6.401], [8.639, 8.682, 8.008], [5.672, 7.275, 13.416], [4.869, 7.239, 5.892], [3.357, 9.118, 11.384], [10.0, 7.893, 5.778], [8.78, 8.806, 6.36], [1.857, 0.47, 10.361], [7.026, 10.352, 9.215], [6.263, 4.141, 11.178], [3.614, 2.394, 13.82], [5.225, 5.963, 12.617], [1.432, 3.072, 10.741], [5.224, 0.85, 7.232], [3.758, 9.966, 8.917], [6.178, 6.848, 14.884], [3.605, 4.452, 11.24], [0.204, 5.249, 5.423], [0.657, 6.54, 7.661], [2.629, 9.582, 10.014], [5.748, 2.313, 6.711], [9.314, 0.417, 10.328], [4.322, 8.153, 13.551], [8.411, 4.326, 19.109], [7.934, 2.608, 24.572], [6.374, 9.735, 20.953], [7.264, 6.053, 19.052], [5.002, 4.248, 20.465], [4.45, 7.754, 20.355], [1.025, 8.898, 15.801], [6.945, 3.74, 16.416], [2.684, 6.113, 24.566], [0.06, 7.843, 20.041], [10.375, 2.611, 24.515], [0.848, 6.174, 20.943], [7.936, 6.107, 24.567], [2.677, 9.612, 24.569], [10.329, 7.864, 22.558], [9.08, 7.86, 24.144], [1.15, 9.605, 20.844], [6.493, 9.608, 23.044], [8.69, 2.058, 20.962], [9.081, 0.857, 24.147], [0.514, 6.464, 18.436], [7.606, 4.354, 22.755], [5.962, 7.788, 19.05], [9.237, 9.772, 20.088], [3.827, 0.859, 24.145], [5.08, 0.858, 22.56], [7.609, 0.856, 22.759], [5.213, 1.014, 20.437], [5.08, 7.857, 22.558], [3.828, 7.861, 24.142], [3.83, 4.36, 24.146], [10.346, 0.936, 20.348], [2.991, 7.853, 18.959], [3.278, 10.334, 17.24], [1.244, 6.113, 23.039], [7.6, 8.365, 15.746], [6.416, 5.864, 20.919], [6.494, 6.107, 23.044], [7.608, 7.859, 22.757], [5.08, 4.358, 22.562], [10.331, 0.859, 22.559], [8.18, 9.207, 17.442], [10.376, 6.112, 24.512], [1.775, 7.431, 17.114], [6.076, 9.667, 15.383], [3.912, 2.592, 19.989], [2.358, 7.863, 22.75], [2.359, 0.862, 22.753], [0.757, 8.924, 18.32], [6.493, 2.605, 23.045], [7.654, 2.371, 18.017], [1.241, 9.612, 23.039], [6.532, 0.854, 18.842], [7.499, 9.296, 19.341], [10.372, 9.612, 24.514], [1.244, 2.611, 23.041], [2.682, 2.612, 24.57], [8.026, 4.449, 13.86], [8.582, 7.405, 19.736], [9.371, 1.681, 18.582], [3.684, 7.709, 16.275], [5.118, 9.608, 24.512], [9.081, 4.356, 24.142], [5.124, 2.608, 24.518], [5.126, 6.112, 24.518], [7.929, 9.608, 24.577], [2.358, 4.361, 22.755], [5.632, 4.748, 18.614], [9.2, 3.801, 20.91], [10.33, 4.357, 22.556], [2.422, 9.964, 19.012], [7.381, 6.445, 17.059], [0.086, 4.759, 13.49], [9.088, 9.444, 14.903], [3.71, 5.815, 20.442], [1.281, 1.064, 18.907], [4.04, 9.655, 15.545], [8.371, 5.067, 15.787], [0.583, 2.951, 20.742], [2.468, 5.168, 16.986], [1.775, 4.637, 19.327], [10.034, 4.061, 16.289], [4.816, 5.513, 16.452], [10.189, 0.204, 16.785], [8.092, 1.415, 16.37], [1.102, 6.528, 15.328], [6.892, 1.737, 14.411], [2.653, 3.359, 14.688], [3.95, 9.864, 20.316], [6.288, 2.708, 20.966], [1.148, 4.582, 15.25], [8.974, 6.898, 15.031], [0.064, 8.044, 14.299]]}, "structure_after_r2SCAN": {"cell_angstrom": [10.5, 10.5, 30.0], "elements": "Si Si O O O O Si Si O Si Si Si O O Si O O O O O Si Si Si O Si Si O O Si Si O Si O O O O O Si Si O O O O O O O O O O O Si O Si O O O Si O O O Si O O O O O O O O Si Si O O O O O Hf Hf Hf O O O Hf O O O O O Hf O Hf O Hf O O O O Hf O O Hf O Hf Hf Hf O O Hf Hf O Hf O O O O O Hf O O O O O Hf Hf Hf O Hf O Hf O O O O O O Hf O O O O O Hf O Hf O O O O O Zr Zr O O Ac O Ac Ac O O Ac O O O Zr O Zr", "tags": "1110111010001000001010101001111100010000111001100100101001011110011001011121111112121222212121211222122211121122221211122121211222111122222211211111111111111111111111", "positions_angstrom": [[1.569, 1.679, 11.599], [8.173, 0.995, 9.371], [1.826, 5.666, 9.745], [2.651, 1.291, 7.419], [1.385, 8.253, 12.962], [9.204, 9.247, 12.307], [2.909, 8.743, 12.888], [8.625, 1.405, 6.309], [8.818, 6.694, 12.292], [2.862, 2.906, 7.349], [1.826, 6.92, 8.702], [10.411, 3.842, 6.26], [3.064, 10.061, 13.794], [6.499, 3.457, 7.583], [7.624, 4.631, 7.627], [4.256, 3.054, 6.428], [7.015, 5.874, 6.803], [8.949, 10.359, 5.887], [6.714, 8.322, 12.758], [7.37, 8.236, 5.761], [9.299, 0.409, 11.936], [3.783, 0.12, 7.456], [2.451, 4.214, 10.126], [3.461, 9.398, 6.425], [8.092, 8.072, 11.908], [7.291, 8.768, 8.967], [8.755, 1.414, 7.952], [4.787, 3.591, 13.314], [9.055, 5.141, 12.798], [7.647, 3.896, 10.434], [8.062, 1.137, 12.587], [4.998, 4.539, 11.981], [2.096, 7.242, 5.556], [6.136, 8.044, 8.077], [7.091, 1.838, 5.823], [4.177, 1.742, 14.933], [9.135, 4.276, 7.172], [0.604, 6.722, 6.043], [6.324, 7.329, 6.614], [3.176, 3.6, 8.808], [2.602, 2.122, 12.777], [0.229, 1.101, 12.361], [7.652, 2.36, 9.99], [7.843, 4.937, 9.19], [9.776, 2.42, 5.678], [7.644, 8.061, 10.363], [1.662, 8.39, 9.452], [1.421, 3.504, 6.842], [3.222, 7.095, 7.879], [8.827, 4.202, 11.492], [3.409, 7.758, 6.401], [8.639, 8.682, 8.008], [5.601, 7.276, 13.35], [4.869, 7.239, 5.892], [3.415, 8.935, 11.344], [10.0, 7.893, 5.778], [8.78, 8.806, 6.36], [2.003, 0.467, 10.592], [7.026, 10.352, 9.215], [6.168, 3.952, 11.079], [3.442, 2.814, 13.983], [5.524, 5.999, 12.375], [1.428, 3.069, 10.71], [5.224, 0.85, 7.232], [3.758, 9.966, 8.917], [6.131, 6.915, 14.831], [3.588, 4.539, 11.228], [0.204, 5.249, 5.423], [0.657, 6.54, 7.661], [2.665, 9.563, 10.058], [5.748, 2.313, 6.711], [9.335, 0.391, 10.31], [4.058, 7.731, 13.507], [8.077, 4.94, 19.178], [7.637, 3.29, 24.636], [6.143, 10.442, 21.014], [6.983, 6.707, 19.069], [4.755, 4.941, 20.531], [4.172, 8.415, 20.414], [0.922, 9.489, 15.747], [6.649, 4.353, 16.561], [2.387, 6.794, 24.629], [-0.226, 8.497, 20.06], [10.078, 3.292, 24.579], [0.541, 6.855, 21.015], [7.639, 6.788, 24.631], [2.38, 10.293, 24.633], [10.032, 8.545, 22.622], [8.783, 8.542, 24.208], [0.872, 10.264, 20.897], [6.196, 10.289, 23.108], [8.401, 2.712, 21.009], [8.784, 1.539, 24.211], [0.244, 7.116, 18.49], [7.309, 5.036, 22.819], [5.699, 8.452, 19.134], [8.991, 10.426, 20.063], [3.53, 1.541, 24.209], [4.782, 1.54, 22.624], [7.312, 1.537, 22.822], [4.958, 1.693, 20.486], [4.783, 8.539, 22.622], [3.53, 8.542, 24.206], [3.533, 5.042, 24.21], [10.081, 1.602, 20.39], [2.703, 8.482, 19.049], [2.987, 10.878, 17.289], [0.947, 6.794, 23.102], [7.426, 8.799, 15.817], [6.2, 6.499, 20.984], [6.197, 6.788, 23.107], [7.31, 8.541, 22.82], [4.782, 5.04, 22.626], [10.034, 1.541, 22.623], [7.885, 9.794, 17.468], [10.079, 6.794, 24.576], [1.533, 8.017, 17.162], [5.83, 9.971, 15.361], [3.679, 3.28, 20.023], [2.06, 8.545, 22.814], [2.062, 1.544, 22.817], [0.509, 9.549, 18.325], [6.196, 3.287, 23.109], [7.409, 2.977, 18.026], [0.944, 10.294, 23.103], [6.261, 1.504, 18.879], [7.223, 9.95, 19.383], [10.074, 10.294, 24.578], [0.947, 3.293, 23.105], [2.385, 3.293, 24.634], [7.921, 4.705, 13.893], [8.3, 8.057, 19.782], [9.116, 2.305, 18.622], [3.469, 8.198, 16.364], [4.821, 10.289, 24.576], [8.784, 5.038, 24.206], [4.827, 3.289, 24.582], [4.829, 6.793, 24.582], [7.632, 10.29, 24.641], [2.061, 5.043, 22.819], [5.291, 5.506, 18.675], [8.856, 4.465, 20.985], [10.033, 5.039, 22.62], [2.152, 10.59, 19.075], [7.218, 7.065, 17.092], [0.001, 5.022, 13.504], [8.85, 9.955, 14.96], [3.455, 6.495, 20.608], [1.033, 1.703, 18.974], [3.809, 10.105, 15.654], [8.037, 5.573, 15.738], [0.272, 3.612, 20.824], [2.156, 5.71, 17.072], [1.53, 5.282, 19.453], [9.76, 4.668, 16.286], [4.497, 5.889, 16.429], [9.945, 0.768, 16.852], [7.843, 2.01, 16.381], [0.848, 7.053, 15.391], [6.696, 1.794, 14.367], [2.618, 3.954, 14.797], [3.7, 10.536, 20.362], [6.017, 3.384, 21.041], [0.936, 5.103, 15.34], [8.787, 7.396, 15.007], [-0.116, 8.554, 14.329]]}, "run_times": ["melt and quench of 2 cells with the learned potential PET-MAD, 64 runs (166 atoms): 3,029 to 5,940 s each on 4 vCPUs (AMD EPYC, Intel Xeon).", "r²SCAN relaxation, 128 runs (166 atoms): 300 to 3,095 s each on 16 vCPUs (AMD EPYC, Intel Xeon).", "HSE06 single point, 4 runs (166 atoms): 790 to 1,558 s each on 16 vCPUs (AMD EPYC, Intel Xeon)."]}